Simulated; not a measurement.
{"material": "amorphous B₄₅Zn₂₂Al₁₇Ca₁₆ oxide", "nominal_atomic_percent": {"Al": 7.36, "B": 19.48, "Ca": 6.93, "O": 56.71, "Zn": 9.52}, "how_its_cells_were_made": "The learned potential PET-MAD-S 1.6 cooled 6 melts of about 100 atoms (starting temperature 2600 to 3400 K) at 71 to 94 K/ps, with its pressure corrected to DFT's, to 45% of their starting temperature, and then to 300 K in a few ps. VASP, in r²SCAN+rVV10 without spin, then relaxed each glass's atoms and volume at 0 K. Springs kept the hot anions from pairing. So fast a quench leaves more disorder than a real glass has, and the composition may really crystallise or unmix.", "cell": "Number 4 of 6. One cell's values scatter about the glass's.", "atoms_in_the_cell": {"Al": 7, "B": 19, "Ca": 7, "O": 56, "Zn": 10}, "structure": {"method": "A learned potential's quench, last relaxed in r²SCAN+rVV10 by our DFT code.", "cubic_cell_side_angstrom": 10.665, "positions_angstrom": {"Al": [[8.98, 2.52, 1.57], [8.62, 6.93, 9.17], [4.02, 1.88, 3.72], [8.65, 4.48, 7.03], [6.06, 7.18, 9.93], [2.28, 3.64, 1.63], [4.71, 2.51, 0.94]], "B": [[1.69, 6.37, 5.42], [8.8, 8.8, 5.35], [0.8, 3.9, 10.2], [10.58, 0.7, 5.24], [4.34, 10.09, 6.44], [10.22, 9.92, 7.05], [2.92, 0.98, 9.93], [2.01, 7.97, 2.13], [2.07, 0.7, 4.93], [6.85, 2.54, 7.56], [5.95, 8.2, 2.22], [0.02, 4.85, 1.77], [6.82, 3.58, 2.92], [7.48, 3.18, 5.25], [9.47, 1.58, 9.57], [4.95, 1.98, 6.37], [3.86, 7.02, 9.29], [6.34, 1.44, 9.7], [0.05, 3.22, 8.07]], "Ca": [[3.84, 9.47, 0.66], [3.95, 3.84, 8.94], [0.75, 3.47, 4.41], [7.53, 5.98, 2.04], [2.77, 8.68, 4.65], [0.28, 9.6, 10.3], [4.11, 5.79, 3.11]], "O": [[1.68, 8.11, 0.8], [10.29, 3.49, 2.2], [2.52, 6.9, 8.99], [0.96, 10.51, 4.81], [7.3, 2.71, 3.95], [7.99, 9.78, 4.82], [2.95, 1.81, 8.83], [0.54, 5.67, 5.06], [5.27, 1.79, 2.43], [8.96, 6.07, 7.67], [1.9, 1.73, 5.8], [4.92, 0.64, 6.66], [8.46, 0.93, 2.11], [5.86, 2.65, 10.22], [8.96, 2.54, 10.44], [6.96, 1.36, 8.49], [10.07, 7.65, 9.73], [7.37, 2.21, 6.23], [3.85, 4.02, 0.9], [3.07, 9.85, 6.93], [9.97, 0.44, 6.43], [0.12, 4.93, 0.16], [2.92, 6.23, 4.93], [10.36, 1.99, 8.6], [1.41, 5.07, 2.19], [1.45, 2.97, 0.23], [4.67, 2.52, 5.18], [9.73, 5.84, 2.14], [6.05, 7.6, 1.0], [7.53, 3.56, 1.71], [5.97, 4.57, 3.11], [7.55, 3.67, 8.14], [1.12, 8.11, 3.15], [6.13, 7.41, 3.32], [9.07, 7.62, 4.76], [7.91, 4.43, 5.46], [2.69, 2.86, 3.13], [2.28, 10.45, 9.9], [4.88, 9.09, 5.7], [9.23, 0.25, 9.72], [4.51, 8.2, 9.57], [6.3, 0.29, 10.45], [10.2, 3.65, 6.9], [4.77, 5.96, 9.34], [3.37, 7.93, 2.44], [5.77, 9.55, 2.41], [7.51, 5.91, 10.2], [1.36, 7.45, 6.27], [0.89, 4.02, 8.8], [9.37, 8.88, 6.67], [10.08, 1.64, 4.42], [5.4, 2.84, 7.4], [3.17, 0.37, 4.18], [7.31, 8.15, 9.06], [0.59, 9.78, 7.9], [3.67, 1.21, 0.41]], "Zn": [[6.25, 9.0, 4.48], [8.35, 0.89, 4.05], [10.44, 6.86, 3.54], [6.65, 0.46, 1.74], [7.5, 3.98, 10.07], [1.96, 0.73, 7.59], [0.93, 6.69, 10.36], [2.09, 8.4, 7.81], [10.13, 6.89, 6.41], [7.6, 9.99, 9.26]]}}, "density": {"method": "The volume that VASP's r²SCAN+rVV10 gave after the learned potential's quench.", "known_error": "It was 4% from the measured density (root mean square) in 45 oxide glasses and dense films.", "g_per_cm3": 3.05}, "thermal_conductivity": {"method": "Calculated by the harmonic theory of Allen and Feldman, in r²SCAN+rVV10 without spin, by our plane-wave PAW DFT code. That relaxed the cell's atoms again at its volume, to 0.003 eV/Å, and found its force constants by perturbation theory, at 500 eV and Γ. They were interpolated to 4×4×4 wavevectors, with the long-ranged forces of the Born charges. A mode's diffusivity sums its couplings to the others by the heat flux, and we gave that sum's delta function a Gaussian's standard deviation of 1.4 meV, which is four spacings of the lower half of the modes. The modes have Bose–Einstein statistics, and the structure is frozen at every temperature. Anharmonicity, the long free paths of sound waves, any electrons' heat and a film's interfaces are left out.", "known_error": "It usually reads low, and it failed its check on films. For about 55 bulk oxide glasses at room temperature, it gave a median 0.8 of the measured value, and 0.65 to 1.1 for eight in ten. About a quarter of those were measured as diffusivities, which we multiplied by our own heat capacities. For 19 oxide and nitride films the median was 0.8 too, but that range was 0.5 to 1.6, and it predicted the changes between one laboratory's films no better than assuming none. In–Zn and In–Ga–Zn oxides read 0.45 to 0.75, and no oxide of Hf or Zr could be checked. Other temperatures are nearly unchecked, and the cold values can be much lower still, as Si₃N₄'s was at 100 K.", "at_300_k_w_per_m_k": 0.63, "along_x_y_and_z_at_300_k_w_per_m_k": [0.619, 0.608, 0.662], "by_temperature_w_per_m_k": {"100 K": 0.37, "150 K": 0.478, "200 K": 0.548, "250 K": 0.595, "300 K": 0.63, "400 K": 0.677, "500 K": 0.707, "600 K": 0.728}}, "dielectric_response": {"method": "Perturbation theory in r²SCAN+rVV10 by our DFT code, on a shifted 2×2×2 mesh, with the ions' part from the harmonic modes at Γ. One soft mode can dominate that part in a cell.", "known_error": "These weren't themselves checked against measurements. In 356 oxide cells both constants were a median 2% above those of a method in VASP, whose static constant erred by about 25% against measured oxides. That one was 1.6 to 1.8 times too high for five of nine films with much La or Zr, and only 0.4 to 0.6 of the four highest measured constants, those of Nb₂O₅, SrTa₂O₆, LaLuO₃ and a bismuth borate.", "electronic_dielectric_constant": 2.68, "static_dielectric_constant": 7.36, "mean_born_charges_e": {"Al": 2.63, "B": 2.1, "Ca": 2.37, "O": -1.7, "Zn": 2.03}}, "run_times": ["r²SCAN+rVV10 relaxation, perturbation theory with a field and Allen–Feldman sums in our DFT code (99 atoms): 515 s on 16 vCPUs (AMD EPYC)."]}